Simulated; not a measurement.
{"formula": "SnS0.75Se0.25", "space_group": "Pnma", "property": "random alloy", "of": {"alloy": "SnS1-xSex", "x": 0.25}, "method": {"name": "r²SCAN+rVV10 on a special quasirandom cell of 80 atoms, at 0 K and without the entropy of mixing; the gap is HSE06's without spin–orbit coupling, self-consistent on one k-point, plus what a dense mesh adds in the end members, and with degenerate band edges averaged", "program": "The DFT code, and icet 4.0 for the arrangement", "known_error": "In our tests on 150 semiconductors to which it gave 1 to 4 eV, HSE06 missed the measured gap by 0.3 eV on average, and was up to about 1 eV too narrow in ionic ones; in 15 alloys, mostly of tetrahedral semiconductors, its bowing was 0.2 eV off on average."}, "notes": ["A point with no name holds a band edge of an end member, and in the alloy may lie on a valley's slope.", "The gap with spin–orbit coupling is HSE06's, less the 0.02 eV that the coupling takes from the end members' gaps in r²SCAN+rVV10, in proportion.", "The distances are means over each shared site's 3 nearest atoms.", "Coordinates of k are in the reciprocal axes of the conventional cell."], "structure": {"cell": {"a": 11.278, "b": 3.996, "c": 4.492}, "sites": [["Sn", "4c", 0.1185, 0.25, 0.1262], [{"S": 0.75, "Se": 0.25}, "4c", 0.3506, 0.25, 0.0137]], "relaxed_in": "r²SCAN+rVV10", "starting_structure": "one between the relaxed SnS and SnSe, both begun in the structure of SnS, which is a measured one from the Crystallography Open Database"}, "values": {"band_gap_eV": 1.16, "band_gap_with_spin_orbit_eV": 1.14, "gap_type": "indirect", "valence_top_at": "near k = (0, 0, 0.46)", "conduction_bottom_at": "near k = (0, 0.32, 0)", "least_direct_gap_eV": 1.45, "gaps_to_the_conduction_edge_at_other_points_eV": {"Γ": 1.45, "near k = (0, 0.49, 0.12)": 1.48}, "bowing_at_this_x_eV": -0.08, "end_members_gaps_in_this_structure_eV": {"SnS": 1.18, "SnSe": 1.04}, "mixing_energy_meV_per_atom": 3.3, "interaction_parameter_eV_per_shared_site": 0.036, "formation_energy_eV_per_atom": -0.508, "density_g_per_cm3": 5.33, "volume_Å3_per_atom": 25.31, "volume_above_vegards_law_percent": 0.4, "mean_nearest_neighbour_distances_Å": {"Sn–S": 2.64, "Sn–Se": 2.76}}, "measured": ["Measured on SnS0.75Se0.25 (alloy, orthorhombic, Pnma): smallest direct gap 1.2 eV (film, UV-Vis transmission)."], "ground_state": {"method": "r²SCAN+rVV10", "program": "dft", "energy_above_hull_meV_per_atom": 3}, "notes_on_the_results": {"notes": ["The structure is the supercell's average, in SnS's symmetry, and the atoms lie up to 0.10 Å from its sites. A learned potential took the relaxation's first steps, and DFT finished it.", "The formation energy is relative to grey Sn, orthorhombic S₈ and trigonal Se.", "Another structure of this formula, one from OQMD in space group Pm, lies 1 meV per atom above the crystal, which counts as a tie, and has nearly the same volume."]}, "run_times": {"this_property": ["r²SCAN+rVV10 single point, 3 runs (8 atoms): from 5 s (32 k-points) to 8 s (80 k-points) on 4 vCPUs, summing to 19 s.", "r²SCAN+rVV10 relaxation, 2 runs (8 atoms, 9 steps): 12 s (50 k-points) and 20 s (210 k-points) on 4 vCPUs.", "r²SCAN+rVV10 single point with band energies, 4 runs (8 atoms, 50 k-points): from 5 s (bands at 25 k-points) to 9 s (bands at 91 k-points) on 4 vCPUs (AMD EPYC), summing to 25 s.", "r²SCAN+rVV10+SOC single point with band energies (8 atoms, 32 k-points, bands at 15 k-points): 31 s on 4 vCPUs (AMD EPYC 7R43).", "The learned potential PET-MAD, first guess at the structure, which DFT may not use (8 atoms): 11 s on 4 vCPUs (AMD EPYC).", "r²SCAN+rVV10 single point, 2 runs (8 atoms): 7 s (80 k-points) and 8 s (40 k-points, spin-polarised) on 4 vCPUs (AMD EPYC).", "r²SCAN+rVV10 relaxation (8 atoms, 40 k-points, 11 steps): 15 s on 4 vCPUs (AMD EPYC).", "r²SCAN+rVV10 relaxation, 2 runs: 11 s (8 atoms, 192 k-points, 9 steps) and 2.7 min (80 atoms, 2×2×2 k-mesh, 6 steps) on 16 vCPUs.", "r²SCAN+rVV10 single point with band energies, 2 runs: 6 s (8 atoms, 48 k-points, bands at 84 k-points) and 47 s (80 atoms, 1 k-point, bands at 7 k-points) on 16 vCPUs (Intel Xeon).", "r²SCAN+rVV10 single point with band energies, 5 runs (8 atoms): from 3 s (10 k-points, bands at 8 k-points) to 6 s (48 k-points, bands at 37 k-points) on 4 vCPUs (AMD EPYC), summing to 23 s.", "The learned potential PET-MAD, relaxations of the shaken end members, with the choice of their supercell (80 atoms): 36 s on 4 vCPUs (AMD EPYC).", "HSE06 single point with band energies, 4 runs (8 atoms, bands at 8 k-points): from 13 s to 21 s (both of those: 72 k-points) on 16 vCPUs, summing to 61 s.", "icet and the learned potential PET-MAD, search for a special quasirandom structure, and its relaxation to start DFT from (80 atoms): 43 s on 4 vCPUs (AMD EPYC).", "r²SCAN+rVV10+SOC single point with band energies, 2 runs (8 atoms, 10 k-points, bands at 8 k-points): 6 to 9 s each on 4 vCPUs (AMD EPYC).", "HSE06 single point with unfolded bands (80 atoms, 1 k-point, bands at 6 k-points): 94 min on 16 vCPUs (Intel Xeon).", "Together these used 27 vCPU-hours.", "Of these, the runs added for a random alloy's supercell (methods run: r²SCAN+rVV10, a learned potential, HSE06, r²SCAN+rVV10+SOC) used 27 vCPU-hours.", "A calculation may also rest on runs that weren't added for it.", "Its runs, timed or not, include those on its pure end members."]}}